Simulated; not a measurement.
{"formula": "CaNiRuO6", "space_group": "C2", "property": "lattice thermal conductivity", "of": {"temperature_K": 600}, "method": {"name": "the phonons' Boltzmann equation with three-phonon, four-phonon and isotope scattering but none by electrons or spins, and wave-like tunnelling between branches, on forces from r²SCAN+U", "program": "The DFT code, phono3py 4.13 and FourPhonon 1.3, with our own scripts for the force constants", "known_error": "In our test on six metals, against the lattice's part in published calculations that have the electrons' scattering, three came within 15% and three were about 2 to 4 times too high, and four carbides and nitrides that we checked for their high values were 4 to 9 times too high."}, "notes": ["The crystal is taken as perfectly ordered, and any mixing of its elements on one kind of site, as in a solid solution, would usually lower the conductivity, and greatly if their masses differ widely.", "The conductivity is a mean over directions, for the perfect lattice as it is at 0 K, whether or not that survives to this temperature.", "The force constants were fitted to the forces in 146 randomly displaced supercells, without the long-range forces of Born charges, which need a gap.", "The forces are those of the ferromagnetic state that was calculated, at 0 K. Heat that the spins carry is left out, and so is their scattering of phonons. That scattering would lower the lattice's part, above all where the spins are disordered.", "The strongest bonds set the cubic forces' share, which says little of a loosely held atom.", "The carriers' medians are weighted by the heat that each mode carries, and that of the free path needn't be the product of the other two. These medians follow whichever modes still carry the heat, so more scattering can raise them.", "The carriers' speed along a direction is only its part that way, and the figures that name no direction are of the mean.", "Branches are counted from the lowest at each wavevector.", "The phonons' mesh has 1,210 wavevectors, and a listed mode's share of the heat is that of all its equivalent wavevectors together. The modes nearest Γ also stand for the longer waves that the mesh misses, so their shares, and those of the lowest frequencies, depend on the mesh.", "Tunnelling between branches is in the conductivity, and is left out of the shares of the heat and of the medians.", "An element's sites are numbered in the order in which the structure lists them.", "The heat capacity and the diffusivity too are the vibrations' alone.", "The supercells' electrons are smeared by 0.2 eV, which weakens any anomaly that comes from the Fermi surface.", "Wavevectors q are in the reciprocal axes of the conventional cell. After ≡ comes the shortest equivalent one.", "The remaining notes are on the crystal's structure and ground state.", "r²SCAN+U can choose the wrong magnetic order, or give one to a crystal that really has none."], "caution": "Some of these results are doubtful; see the notes after them.", "structure": {"cell": {"a": 4.921, "b": 8.664, "c": 5.03, "beta": 90.94}, "sites": [["Ca", "2a", 0, 0, 0], ["Ni", "2b", 0, 0.3357, 0.5], ["Ru", "2b", 0, 0.6649, 0.5], ["O", "4c", 0.1276, 0.4977, 0.2947], ["O", "4c", 0.1879, 0.8183, 0.2918], ["O", "4c", 0.1835, 0.1946, 0.2924]], "relaxed_in": "r²SCAN+U (U = 2.4 eV on Ni)", "starting_structure": "a calculated one from the Alexandria database"}, "values": {"conductivity_W_per_m_K": 2.6, "conductivity_by_axis_W_per_m_K": {"a": 3.3, "b": 2.8, "c": 1.6}, "isotopically_pure_conductivity_W_per_m_K": 2.6, "conductivity_in_100_nm_grains_W_per_m_K": 2.3, "conductivity_by_axis_within_one_100_nm_grain_W_per_m_K": {"a": 2.9, "b": 2.5, "c": 1.4}, "frequency_below_which_heat_is_carried_in_100_nm_grains_cm-1": {"50%": 78, "90%": 196}, "percent_of_heat_by_the_lowest_three_branches_in_100_nm_grains": 82, "lattice_thermal_diffusivity_mm2_per_s": 0.81, "isochoric_heat_capacity_MJ_per_m3_K": 3.2, "heat_carriers": {"median_free_path_nm": 7.7, "median_speed_km_per_s": 3.1, "median_lifetime_ps": 2.2, "percent_of_heat_capacity_that_carries_half_the_heat": 1.2}, "heat_carriers_along_the_best_direction": {"median_speed_km_per_s": 2.9, "median_lifetime_ps": 2.3, "percent_of_heat_capacity_that_carries_half_the_heat": 0.62}, "heat_carriers_along_the_worst_direction": {"median_speed_km_per_s": 1.9, "median_lifetime_ps": 3.0, "percent_of_heat_capacity_that_carries_half_the_heat": 0.48}, "frequency_below_which_heat_is_carried_cm-1": {"50%": 71, "90%": 182}, "percent_of_heat_by_frequency_cm-1": {"0 to 50": 27, "50 to 100": 41, "100 to 150": 18, "150 to 200": 6, "200 to 250": 3, "250 to 300": 1, "over 300": 4}, "percent_of_heat_by_branch": {"1": 24, "2": 27, "3": 34, "4": 3, "5": 2, "6": 2, "7 to 27": 9}, "modes_that_carry_the_most_heat": [{"branch": 3, "at": "q = (1/11, 0, 0)", "equivalent_wavevectors": 2, "frequency_cm-1": 44, "speed_km_per_s": 7.2, "lifetime_ps": 14, "percent_of_heat": 3.7}, {"branch": 3, "at": "q = (0, 0, 1/11)", "equivalent_wavevectors": 2, "frequency_cm-1": 31, "speed_km_per_s": 5.0, "lifetime_ps": 20, "percent_of_heat": 2.4}, {"branch": 3, "at": "q = (1/11, 1/5, 0)", "equivalent_wavevectors": 4, "frequency_cm-1": 70, "speed_km_per_s": 6.9, "lifetime_ps": 5.0, "percent_of_heat": 2.4}, {"branch": 3, "at": "q = (0, 1/5, 0)", "equivalent_wavevectors": 2, "frequency_cm-1": 54, "speed_km_per_s": 6.9, "lifetime_ps": 6.4, "percent_of_heat": 2.0}, {"branch": 2, "at": "q = (1/11, 0, 0)", "equivalent_wavevectors": 2, "frequency_cm-1": 23, "speed_km_per_s": 3.8, "lifetime_ps": 25, "percent_of_heat": 1.8}, {"branch": 3, "at": "q = (0, 1/5, 1/11)", "equivalent_wavevectors": 4, "frequency_cm-1": 61, "speed_km_per_s": 6.4, "lifetime_ps": 3.7, "percent_of_heat": 1.5}, {"branch": 2, "at": "q = (0, 1/5, 1/11)", "equivalent_wavevectors": 4, "frequency_cm-1": 31, "speed_km_per_s": 3.8, "lifetime_ps": 10, "percent_of_heat": 1.5}, {"branch": 3, "at": "q = (1/11, 1/5, −1/11)", "equivalent_wavevectors": 4, "frequency_cm-1": 68, "speed_km_per_s": 6.0, "lifetime_ps": 4.4, "percent_of_heat": 1.4}], "heat_capacity_weighted_anharmonic_linewidth_percent_of_frequency": 4.6, "cubic_forces_at_classical_thermal_displacements_percent_of_harmonic": 23, "four_phonon_percent_of_heat_carrying_phonons_scattering": 12, "tunnelling_percent_of_conductivity": 18}, "ground_state": {"method": "r²SCAN+U", "program": "dft", "energy_above_hull_meV_per_atom": 84, "magnetic_order": "ferromagnetic", "kind_of_order_is_decided_in_this_method": false}, "notes_on_the_results": {"notes": ["In r²SCAN+U the crystal has no gap, or one of under 0.1 eV. Heat that electrons carry, which is most of a good metal's, is left out, and so is their scattering of phonons. In our test, InAs, InSb and black phosphorus, whose calculated gaps are under 0.1 eV, came within 13% of their measured conductivities. Cu, TiC and θ-TaN came within 15% of the lattice's part in published calculations that have that scattering, but W was 4 times as high. Al was about 2 to 3.5 times as high as published even without it. TiN, HfN, TaC and NbC, which were checked for their high values, were 4 to 9 times as high as published lattice parts.", "The conductivity would be 12% higher without four-phonon scattering, and unchanged in the relaxation-time approximation.", "Our own correction for the longest sound waves, which phono3py's mesh samples poorly, gives 9% of the conductivity.", "The grains' walls are taken to scatter every phonon. The conductivity in grains includes 0.45 W/(m K) of tunnelling, which was calculated again with the walls' scattering added to the modes' widths. The values by axis within one grain include tunnelling.", "Tunnelling isn't calculated again for the mean values without four-phonon scattering and with one isotope of each element, but is held at 0.45 W/(m K).", "By the fitted force constants, the lowest optical mode at Γ is 152 cm⁻¹, with 51% of its kinetic energy on O (18% on O2 and 17% on O1), 28% on Ca and 11% on Ni; and the lowest mode of the waves that double the cell, at q = (1, 0, 1/2) ≡ (0, 1, 1/2), is 44 cm⁻¹, with 38% of its kinetic energy on Ru, 26% on O (14% on O2 and 11% on O3), 19% on Ca and 17% on Ni. A mode can be low because its atoms are heavy, so these shares needn't show which atom is held most loosely. But a separate calculation by frozen waves gave 29 cm⁻¹ for the lowest mode of the waves that double the cell. So at least one of the two calculations is off there, and the conductivity may be too.", "At 600 K its phonons are strongly damped. Heat then also shifts their frequencies, which is left out, and can change the value by a third or more.", "A separate calculation of its harmonic spectrum, by frozen waves, found no imaginary mode at its own wavevectors.", "The remaining notes are on the crystal's structure and ground state.", "The magnetic order is undecided, since the lowest states are too close to rank with confidence.", "The crystal comes out as a metal with its U, which suits insulators: a U favours moments, and an order of charges or orbitals that would open a gap can be missed.", "The ground state leaves out spin–orbit coupling, which is strong on Ru, and can change or remove the moments, and with them the order and any gap."]}, "run_times": {"this_property": ["Drawing of randomly displaced supercells: 1 s on 4 vCPUs (AMD EPYC).", "r²SCAN+U single point, 162 runs (spin-polarised): from 20 s (27 atoms, 60 k-points) to 3.1 min (45 atoms, 45 k-points) on 16 vCPUs, summing to 3.2 h.", "phono3py and FourPhonon, phonon Boltzmann transport with three-phonon scattering and randomly sampled four-phonon processes, after a fit of force constants to given forces (9 atoms, 1,210 three-phonon q-points): 7.0 min on 16 vCPUs (AMD EPYC).", "Together these used 53 vCPU-hours."]}}